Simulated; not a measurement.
{"formula": "AcCrOTe2", "space_group": "C2/m", "property": "relaxed structure and formation energy", "method": {"name": "r²SCAN", "program": "dft", "known_error": "On magnetic metals in our tests, it missed measured formation enthalpies by 0.08 eV per atom and volumes by 2% on average."}, "notes": ["A learned potential took the relaxation's first steps, and DFT finished it. No distortion of lower symmetry was looked for, except any that an order of spins or orbitals brings, so the crystal may be unstable against one.", "The values with spin–orbit coupling rest on a further run, with no atom moved and the spins started along c. All the others leave it out.", "The hull is built from a list of measured and predicted phases of these elements, in the same method. Most of those were relaxed by a learned potential and then loosely by DFT, which in a few left the potential's cell as it was.", "In our tests the cohesive energies of 22 transition metals missed by 0.4 eV per atom on average, and a compound carries its elements' errors in proportion.", "The states at the Fermi level are averaged over about 0.1 eV.", "A label such as Cr1 counts that element's sites, in the structure's order.", "Our list of phases has no other structure of this formula, so none was compared.", "Actinium has no stable isotope, so this crystal is radioactive.", "r²SCAN can give a metal moments that are too large, or that the real one lacks, and can choose the wrong order."], "values": {"formation_energy_eV_per_atom": -1.854, "energy_above_hull_meV_per_atom": 17, "cohesive_energy_eV_per_atom": 4.73, "band_gap_eV": 0.0, "states_at_fermi_level_per_eV_per_atom": 0.14, "unenhanced_sommerfeld_coefficient_mJ_per_K2_per_mol_of_atoms": 0.32, "density_g_per_cm3": 7.68, "volume_Å3_per_atom": 23.8, "magnetic_order": "antiferromagnetic", "kind_of_order_is_decided_in_this_method": true, "net_moment_μB_per_formula_unit": 0.0, "formation_energy_with_spin_orbit_eV_per_atom": -1.847, "band_gap_with_spin_orbit_eV": 0.0, "states_at_fermi_level_with_spin_orbit_per_eV_per_atom": 0.14, "dimensions_of_bonding": 3, "is_polar": false, "nearest_neighbours_Å": {"Cr–O": 2.06, "Ac–O": 2.52, "Cr–Te": 2.75}, "neighbours": {"Cr1": "6 Te (4 at 2.75 and 2 at 2.79 Å) [CrTe₆ octahedron, angles 79 to 101°]", "Cr2": "2 O at 2.06 Å (180° apart) and 4 Te at 2.85 Å [CrO₂Te₄ octahedron, angles 84 to 96°]", "Ac": "3 O (2 at 2.52 and 1 at 2.54 Å) and 6 Te at 3.37 to 3.59 Å [1 more Te at 4.03 Å]", "O": "1 Cr at 2.06 Å and 3 Ac (2 at 2.52 and 1 at 2.54 Å)", "Te1": "3 Cr (1 at 2.79 and 2 at 2.85 Å) and 3 Ac (1 at 3.37 and 2 at 3.55 Å)", "Te2": "2 Cr at 2.75 Å (101° apart) and 3 Ac (2 at 3.57 and 1 at 3.59 Å)"}, "shortest_distances_of_other_pairs_Å": {"Cr–Ac": 3.82, "Ac–Ac": 3.92}, "lowest_mixture_of_other_formulas": [{"formula": "Cr2Te3", "space_group": "P-31c", "share_of_atoms": 0.5, "formation_energy_eV_per_atom": -0.459, "structure_is_from": "the Materials Project"}, {"formula": "Ac2O2Te", "space_group": "I4/mmm", "share_of_atoms": 0.5, "formation_energy_eV_per_atom": -3.284, "structure_is_by_analogy": true}], "energy_above_that_mixture_meV_per_atom": 17}, "structure": {"cell": {"a": 12.426, "b": 4.223, "c": 9.071, "beta": 89.72}, "sites": [["Cr", "2a", 0, 0, 0], ["Cr", "2d", 0, 0.5, 0.5], ["Ac", "4i", 0.2221, 0, 0.322], ["O", "4i", 0.3388, 0, 0.5515], ["Te", "4i", 0.0489, 0, 0.6992], ["Te", "4i", 0.3601, 0, 0.9738]], "relaxed_in": "r²SCAN", "before_relaxation": {"source": "a guess, made by putting other elements into another crystal's structure, and relaxing or resizing it with learned potentials", "space_group": "C2/m", "cell": {"a": 12.408, "b": 4.212, "c": 9.065, "beta": 90.09}, "sites": [["Cr", "2a", 0, 0, 0], ["Cr", "2d", 0, 0.5, 0.5], ["Ac", "4i", 0.2233, 0, 0.3201], ["O", "4i", 0.3388, 0, 0.5523], ["Te", "4i", 0.0491, 0, 0.6993], ["Te", "4i", 0.3602, 0, 0.9734]]}}, "notes_on_the_results": {"notes": ["Through its 6 Te, Cr1 shares faces with 2 Ac, edges with 2 Cr and 4 Ac, and corners with 4 Cr (Cr–Te–Cr 125°) and 4 Ac. Through its 2 O and 4 Te, Cr2 shares faces with 2 Ac, edges with 2 Cr and 4 Ac, and corners with 4 Cr (Cr–Te–Cr 125°) and 4 Ac. Through its 3 O and 6 Te, Ac shares faces with 2 Cr and 2 Ac, edges with 4 Cr and 4 Ac, and corners with 4 Cr and 4 Ac.", "The formation energy is relative to antiferromagnetic bcc Cr, fcc Ac, O₂ molecules and trigonal Te.", "The relaxed crystal is itself among the listed phases, one built by analogy with a form of LuCrOTe₂.", "Its electrons could fill whole bands, but these overlap the next by at least 1.01 eV."]}, "run_times": {"relaxation_and_ground_state": ["The learned potential PET-OMat, first guess at the structure, which DFT may not use (10 atoms): 7 s on 4 vCPUs (Intel Xeon).", "r²SCAN single point (10 atoms, 48 k-points, spin-polarised): 69 s on 4 vCPUs (Intel Xeon).", "r²SCAN single point, 13 runs (spin-polarised): from 41 s (10 atoms, 240 k-points, light settings) to 4.2 min (40 atoms, 60 k-points, light settings) on 16 vCPUs, summing to 18 min.", "r²SCAN relaxation, 2 runs (spin-polarised): 4.9 min (10 atoms, 162 k-points, 8 steps) and 9.6 min (20 atoms, 192 k-points, 6 steps) on 16 vCPUs (Intel Xeon).", "r²SCAN single point with band energies (20 atoms, 192 k-points, bands at 159 k-points, spin-polarised): 4.9 min on 16 vCPUs (Intel Xeon).", "r²SCAN single point with density of states (20 atoms, 48 k-points, 384-point k-mesh for the density of states, spin-polarised): 2.1 min on 16 vCPUs (Intel Xeon).", "r²SCAN+SOC single point with density of states (20 atoms, 48 k-points, 384-point k-mesh for the density of states): 32 min on 16 vCPUs (Intel Xeon).", "Together these used 19 vCPU-hours."]}}